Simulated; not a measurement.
{"formula": "SrMnOS", "space_group": "Cmc2_1", "property": "Bader charges", "method": {"name": "r²SCAN, with Bader's analysis of the density", "program": "our DFT code", "known_error": "In our tests on over 100 crystals, our DFT code's and VASP's mean charges of an element differed by 0.01 e in the median, and by about 0.3 e at most, in perchlorates, where our DFT code's match a calculation with all the electrons."}, "notes": ["A Bader charge is not an oxidation state: in a salt it's usually smaller, and in an alloy it also counts how the atoms share the space.", "Our own script averages the atoms' charges, and gives any maximum of the density on a bond between two like atoms of a non-metal or metalloid to those atoms.", "The remaining notes are on the crystal's structure and ground state.", "r²SCAN can choose the wrong magnetic order, or give one to a crystal that really has none."], "caution": "The crystal's structure or ground state is in some doubt; see the notes after the results.", "values": {"mean_charges_e": {"Sr": 1.56, "Mn": 1.29, "O": -1.42, "S": -1.42}, "mean_basin_volumes_Å3": {"Sr": 18.3, "Mn": 13.5, "O": 16.7, "S": 32.0}}, "structure": {"cell": {"a": 3.963, "b": 13.534, "c": 6.007}, "sites": [["Sr", "4a", 0, 0.1576, 0], ["Mn", "4a", 0, 0.4367, 0.0796], ["O", "4a", 0, 0.4396, 0.4113], ["S", "4a", 0, 0.1657, 0.4968]], "relaxed_in": "r²SCAN", "starting_structure": "a calculated one from the Open Quantum Materials Database"}, "ground_state": {"method": "r²SCAN", "program": "our DFT code", "energy_above_hull_meV_per_atom": 4, "magnetic_order": "antiferromagnetic"}, "notes_on_the_results": {"notes": ["The remaining notes are on the crystal's structure and ground state.", "Without a U, the gap in r²SCAN of a compound with moments on an open d shell can be several times too narrow."]}, "run_times": {"this_property": ["Our DFT code, r²SCAN single point with Bader charges (16 atoms, 120 k-points, spin-polarised): 22 s on 16 vCPUs (AMD EPYC)."]}}